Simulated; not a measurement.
{"formula": "LaCu2GaAl", "space_group": "P4/nmm", "property": "relaxed structure and formation energy", "method": {"name": "r²SCAN", "program": "dft", "known_error": "On alloys and other crystals with few anions or none in our tests, it missed measured formation enthalpies by 0.05 eV per atom and volumes by 1.5% on average. Its competing phases and elements may have used any of our builds. Put on one zero, their energies agreed within 0.13 meV per atom in nine of ten, but about one magnetic run in fifty ended in another state."}, "notes": ["A learned potential took the relaxation's first steps, and DFT finished it. No distortion of lower symmetry was looked for, except any that an order of spins or orbitals brings, so the crystal may be unstable against one.", "The hull is built from a list of measured and predicted phases of these elements, in the same method. Most of those were relaxed by a learned potential and then loosely by DFT, which in a few left the potential's cell as it was.", "In our tests the cohesive energies of 22 transition metals missed by 0.4 eV per atom on average, and a compound carries its elements' errors in proportion.", "The states at the Fermi level are averaged over about 0.1 eV.", "A label such as Cu1 counts that element's sites, in the structure's order.", "The formation energy is relative to double hcp La, fcc Cu, α-Ga and fcc Al.", "Our list of phases has no other structure of this formula, so none was compared."], "structure": {"origin_choice": 2, "cell": {"a": 4.317, "c": 9.968}, "sites": [["La", "2c", 0.25, 0.25, 0.2509], ["Cu", "2a", 0.75, 0.25, 0], ["Cu", "2c", 0.25, 0.25, 0.6286], ["Ga", "2b", 0.75, 0.25, 0.5], ["Al", "2c", 0.25, 0.25, 0.8784]], "relaxed_in": "r²SCAN", "before_relaxation": {"source": "a calculated one from the Open Quantum Materials Database", "space_group": "P4/nmm", "origin_choice": 2, "cell": {"a": 4.337, "c": 9.984}, "sites": [["La", "2c", 0.25, 0.25, 0.2502], ["Cu", "2a", 0.75, 0.25, 0], ["Cu", "2c", 0.25, 0.25, 0.6309], ["Ga", "2b", 0.75, 0.25, 0.5], ["Al", "2c", 0.25, 0.25, 0.8776]]}}, "values": {"formation_energy_eV_per_atom": -0.424, "energy_above_hull_meV_per_atom": 71, "cohesive_energy_eV_per_atom": 4.05, "band_gap_eV": 0.0, "states_at_fermi_level_per_eV_per_atom": 0.65, "unenhanced_sommerfeld_coefficient_mJ_per_K2_per_mol_of_atoms": 1.53, "density_g_per_cm3": 6.48, "volume_Å3_per_atom": 18.58, "magnetic_order": "none", "dimensions_of_bonding": 3, "is_polar": false, "nearest_neighbours_Å": {"Cu–Al": 2.48, "Cu–Ga": 2.51, "La–Cu": 3.28}, "neighbours": {"La": "8 Cu (4 at 3.28 and 4 at 3.30 Å), 4 Ga at 3.29 Å and 4 Al at 3.31 Å", "Cu1": "4 Al at 2.48 Å, 4 Cu at 3.05 Å and 4 La at 3.30 Å", "Cu2": "1 Al at 2.49 Å, 4 Ga at 2.51 Å and 4 La at 3.28 Å", "Ga": "4 Cu at 2.51 Å, 4 Ga at 3.05 Å and 4 La at 3.29 Å", "Al": "5 Cu (4 at 2.48 and 1 at 2.49 Å) and 4 La at 3.31 Å"}, "shortest_distances_of_other_pairs_Å": {"Al–Al": 3.9}, "lowest_mixture_of_other_formulas": [{"formula": "LaGa2", "space_group": "P6/mmm", "share_of_atoms": 0.3, "formation_energy_eV_per_atom": -0.819, "structure_is_from": "the Materials Project"}, {"formula": "La2Cu7Al3", "space_group": "P2/m", "share_of_atoms": 0.3, "formation_energy_eV_per_atom": -0.338, "structure_is_from": "the Materials Project"}, {"formula": "LaCu3Al2", "space_group": "Cmmm", "share_of_atoms": 0.225, "formation_energy_eV_per_atom": -0.401, "structure_is_from": "the Materials Project"}, {"formula": "LaCu9Al4", "space_group": "I4/mcm", "share_of_atoms": 0.175, "formation_energy_eV_per_atom": -0.324, "structure_is_by_analogy": true}], "energy_above_that_mixture_meV_per_atom": 71}, "notes_on_the_results": {"notes": ["No lower state came from starting with parallel or opposed spins."]}, "run_times": {"relaxation_and_ground_state": ["The learned potential PET-MAD, first guess at the structure, which DFT may not use (10 atoms): 15 s on 4 vCPUs (AMD EPYC).", "r²SCAN single point, 8 runs (10 atoms): from 7 s (192 k-points, light settings) to 19 s (192 k-points, spin-polarised, light settings) on 4 vCPUs (AMD EPYC), summing to 99 s.", "r²SCAN single point, 4 runs (20 atoms, spin-polarised, light settings): from 12 s (98 k-points) to 16 s (96 k-points) on 16 vCPUs (AMD EPYC), summing to 56 s.", "r²SCAN relaxation (10 atoms, 196 k-points, 5 steps): 29 s on 4 vCPUs (Intel Xeon).", "r²SCAN relaxation (10 atoms, 486 k-points, 4 steps): 14 s on 16 vCPUs (AMD EPYC).", "r²SCAN single point with band energies (10 atoms, 256 k-points, bands at 126 k-points): 7 s on 16 vCPUs (AMD EPYC).", "Together these used 30 vCPU-minutes."]}}